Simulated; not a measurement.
{"formula": "Sr2Zn2O2TeS", "space_group": "P3m1", "property": "piezoelectric response", "method": {"name": "r²SCAN, from the Berry phases and stresses of strained cells, the Born charges and the vibrations at Γ, at 0 K", "program": "dft", "known_error": "In our tests of r²SCAN on three crystals like wurtzite, d₃₃ was 2 to 20% from the measured one, and a soft crystal's coefficients, or those whose electrons' and atoms' parts largely cancel, can be much further off."}, "notes": ["The coefficients are the independent ones of one domain, in Voigt's notation, with x along a and y in the plane of a and b. e is for a held strain, and d for a free crystal. Both change sign in the inverted crystal.", "The values leave out spin–orbit coupling.", "The remaining notes are on the crystal's structure and ground state.", "The gap of an oxide of Zn, Cd, In or tetravalent Sn in r²SCAN is often half the real one.", "With spin–orbit coupling a gap in r²SCAN is usually too narrow, so it needn't be nearer the real one than the gap without."], "values": {"largest_longitudinal_e_C_per_m2": 0.51, "largest_longitudinal_d_pC_per_N": 6.9, "largest_shear_d_pC_per_N": 13.7, "size_of_hydrostatic_d_pC_per_N": 1.6, "largest_longitudinal_g_mV_m_per_N": 65.7, "largest_thickness_coupling_k2_percent": 2.4, "largest_shear_thickness_coupling_k2_percent": 4.9, "largest_clamped_film_e31f_C_per_m2": 0.47, "largest_harvesting_figure_GPa": 2.3, "e_C_per_m2": {"e15": -0.4, "e22": 0.16, "e31": -0.35, "e33": 0.19}, "d_pC_per_N": {"d15": -13.1, "d22": 2.0, "d31": -3.4, "d33": 5.3}, "elastic_constants_GPa": {"C11": 109, "C12": 48.8, "C13": 36.0, "C33": 82.9, "C44": 29.3, "C14": 3.0}}, "structure": {"cell": {"a": 4.063, "c": 11.906}, "sites": [["Sr", "1a", 0, 0, 0], ["Sr", "1b", "1/3", "2/3", 0.4688], ["Zn", "1c", "2/3", "1/3", 0.2556], ["Zn", "1c", "2/3", "1/3", 0.7865], ["O", "1c", "2/3", "1/3", 0.4139], ["O", "1c", "2/3", "1/3", 0.9453], ["Te", "1a", 0, 0, 0.6895], ["S", "1b", "1/3", "2/3", 0.1912]], "relaxed_in": "r²SCAN", "starting_structure": "a calculated one from the Open Quantum Materials Database"}, "ground_state": {"method": "r²SCAN", "program": "dft", "energy_above_hull_meV_per_atom": 26, "magnetic_order": "none"}, "notes_on_the_results": {"notes": ["The longitudinal e is largest in size along (x, y, z) = (0.00, −0.87, 0.48), at −0.51 C/m². Of that, +0.14 comes from the electrons with the atoms held, and −0.65 from the atoms' shifts.", "A plate's most nearly longitudinal thickness vibration has a coupling k² of up to 2.4%, with the plate's normal along (x, y, z) = (0.00, −0.84, 0.54). Along it, the static permittivity with the cell held is 11.1, and the stiffness against stretching is 105 GPa. A shear thickness vibration's k² is up to 4.9%, with the normal along (x, y, z) = (0.00, 1.00, 0.06). Its motion is along (x, y, z) = (0.00, 0.00, 1.00), with an e of 0.39 C/m² in size and a stiffness at zero field of 29.4 GPa. The static permittivity along that normal is 11.7.", "In a film that its substrate holds in the plane, the transverse coefficient e₃₁,f, which is the charge on its faces for a stretch in the plane, is up to 0.47 C/m² in size, with the film's normal along (x, y, z) = (0.00, 0.82, 0.58). With that normal, e₃₁,f is +0.47 C/m² for a stretch along (x, y, z) = (0.00, −0.58, 0.82), against −0.18 for one across that. Of the +0.47, −0.26 comes from the electrons with the atoms held, and +0.73 from the atoms' shifts. The harvesting figure e₃₁,f²/ε is up to 2.3 GPa, with the normal along (x, y, z) = (0.00, 0.81, 0.59), where the film's relative permittivity is 11.1.", "In size, the largest longitudinal d is 6.9 pC/N, along (x, y, z) = (0.00, −0.88, 0.47). The largest voltage coefficient g of a plate with electrodes on its faces, which is d over the free crystal's permittivity, both along its normal, is 65.7 mV m/N, along (x, y, z) = (0.00, −0.87, 0.48). The largest shear coefficient of any cut is 13.7 pC/N in size, with the field along a, and the shear in a plane that contains the field. The hydrostatic coefficient, which is the polarisation that an equal pressure on all sides gives, is 1.6 pC/N in size. For a field along the polar axis, in whichever sense gives the larger result, the least of the three principal strain coefficients is −3.4 pC/N."]}, "run_times": {"this_property": ["r²SCAN DFPT Γ-point phonons, permittivity and Born charges with their ground state (8 atoms, 144 k-points, 576-point k-mesh for the density and further k-points of its own for the field's response): 48 s on 16 vCPUs (AMD EPYC).", "r²SCAN single point with Berry-phase polarisation, 5 runs (8 atoms, 192 k-points): 12 to 21 s each on 4 vCPUs, summing to 92 s.", "Together these used 19 vCPU-minutes."]}}